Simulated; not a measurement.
{"formula": "La2O2(SO4)", "space_group": "C2/c", "property": "sound speeds, the Debye temperature, and rough estimates of the thermal conductivity", "method": {"name": "Christoffel's equation for sound, starting from the crystal as relaxed in rVV10", "program": "VASP 6.6.1", "run_in": "rVV10", "by_quantity": ["Debye temperature, longitudinal speed of sound, transverse speed of sound: rVV10, from the elastic constants"], "in_general": "The elastic constants, from strained cells in the ground state's own method, give the speeds and the Debye temperature. Cahill's model gives the conductivity of a glass, and Slack's formula a rough one for the crystal, with no scattering calculated and the anharmonicity guessed from Poisson's ratio. In our test on 51 measured crystals, with r²SCAN's elastic constants, Slack's was typically off by a factor of 2.6, either way. The ground state's own program gives the stresses. Our own scripts fit the elastic constants to them, and apply the published formulas."}, "structure": {"cell": {"a": 14.477, "b": 4.318, "c": 8.455, "beta": 107.11}, "sites": [["La", "8f", 0.1669, 0.006, 0.0835], ["S", "4e", 0, 0.444, 0.25], ["O", "8f", 0.001, 0.2388, 0.395], ["O", "8f", 0.0896, 0.3628, 0.7935], ["O", "8f", 0.247, 0.487, 0.6235]], "relaxed_in": "rVV10", "starting_structure": "a calculated one from the Materials Project"}, "values": {"longitudinal_sound_speed_of_a_polycrystal_in_km/s": 5.54, "shear_sound_speed_of_a_polycrystal_in_km/s": 2.78, "Debye_mean_of_the_sound_speeds_in_km/s": 3.11, "highest_sound_speed_in_any_direction_in_km/s": 5.8, "lowest_sound_speed_in_any_direction_in_km/s": 2.39, "acoustic_impedance_of_a_polycrystal_in_MRayl": 29.6, "Debye_temperature_from_the_elastic_constants_in_K": 384, "least_lattice_thermal_conductivity_at_300_K_by_Cahill's_model_in_W/(m_K)": 0.94, "lattice_thermal_conductivity_at_300_K_by_Slack's_formula_in_W/(m_K)": 2.3}, "notes_on_the_results": {"notes": ["Sound, from the elastic constants by VASP's rVV10: in a polycrystal 5.54 km/s lengthwise and 2.78 in shear, from a bulk modulus of 109 GPa, a shear modulus of 41.4 GPa and a density of 5.34 g/cm³. Its acoustic impedance is 29.6 MRayl.", "The three waves' speeds in km/s are 5.42, 2.79 and 2.54 along a; 5.50, 3.40 and 2.49 along b; 5.47, 3.39 and 2.98 along c. Over all directions they range from 2.39 to 5.80.", "Debye temperature: 384 K, from a mean speed of 3.11 km/s, which is over the single crystal's directions and weights the slowest waves most.", "Cahill's model gives 0.94 W/(m K) at 300 K for the conductivity that its lattice would have as a glass, which is roughly the least that it could have.", "Slack's formula gives 2.3 W/(m K) at 300 K, for 18 atoms in the primitive cell and a Grüneisen parameter of 1.98, which is only guessed from Poisson's ratio, 0.33. No scattering of phonons was calculated."]}, "run_times": {"this_calculation": ["The learned potential PET-OMat, finite-difference Hessian to precondition DFT's relaxation, 9 runs (18 atoms): 11 to 14 s each on 4 vCPUs (AMD EPYC), summing to 1.9 min.", "VASP, rVV10 relaxation in a fixed cell for the elastic constants, 9 runs (18 atoms, 80 k-points): from 3.3 min (2 steps) to 9.3 min (4 steps) on 32 vCPUs, summing to 50 min.", "Together these used 27 vCPU-hours."]}}